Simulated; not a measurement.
{"formula": "Y4MgRu2Ag", "space_group": "R-3m", "property": "orbital make-up of the electronic states", "method": {"name": "r²SCAN, with Löwdin's projections of the states", "program": "our DFT code", "known_error": "In our tests on 61 crystals, our DFT code and VASP agreed within 0.05 eV on a centre and 1 point on a share nine times in ten, but another choice of orbitals often changes a share by 10 to 60% of itself, and typically moves a centre by 0.1 eV, or by 0.3 for an early metal's d and 0.7 for a metal's p."}, "notes": ["Our DFT code projects the states on free atoms' orbitals, made orthogonal by Löwdin's method, and our own script averages over energy, so counts and shares are approximate.", "A shell's centre is the mean energy of the middle 80% of its filled states, over all its element's atoms, and its marks are the means around their 10% and 90% points. Its count includes its share of the bonds, so a formally empty shell has one too.", "Energies are from the Fermi level, and states are counted down to −12 eV, or −17 for Y 4d. A shell may have gaps between its marks, so its centre is a mean and needn't be a level. Weight in a distant band can pull a mark far out, and the centre too.", "Densities of states are of both spins, and are converged to about 5%, except beside narrow peaks and in dips. Those at the Fermi level are averaged over about 0.1 eV, so beside a steep edge they take in its tail.", "The rest of the states lies in shells that aren't named, such as most elements' outer s, or in no orbital, as between the atoms. Most metals' empty p shells aren't projected on, so their neighbours' counts and shares take in part of that weight.", "The d shell of Y is wide enough to take in part of the neighbours' states, so its weight in the filled states and at the Fermi level can be too high."], "structure": {"cell": {"a": 4.982, "c": 24.435}, "sites": [["Y", "6c", 0, 0, 0.1269], ["Y", "6c", 0, 0, 0.3769], ["Mg", "3a", 0, 0, 0], ["Ru", "6c", 0, 0, 0.2523], ["Ag", "3b", 0, 0, 0.5]], "relaxed_in": "r²SCAN", "starting_structure": "a calculated one from the Alexandria database"}, "values": {"filled_shells": {"Y 4d": {"electrons_per_atom": 2.2, "centre_eV": -1.83, "lower_mark_eV": -3.8, "upper_mark_eV": -0.4}, "Ru 4d": {"electrons_per_atom": 7.6, "centre_eV": -1.66, "lower_mark_eV": -2.5, "upper_mark_eV": -1.1}, "Ag 4d": {"electrons_per_atom": 9.7, "centre_eV": -5.52, "lower_mark_eV": -5.6, "upper_mark_eV": -5.3}}, "states_at_the_fermi_level_per_eV_per_atom": 0.64, "mean_states_per_eV_per_atom_in_ranges_from_the_fermi_level": {"−1.5 to 0 eV": 0.73, "−0.3 to 0 eV": 0.6, "0 to 0.3 eV": 0.6, "0 to 1.5 eV": 0.66}, "shares_at_the_fermi_level_percent": {"Y 4d": 55, "Ru 4d": 16, "Ag 4d": 2, "the rest": 27}, "states_at_the_fermi_level_per_eV_per_atom_of_its_element": {"Y 4d": 0.71, "Ru 4d": 0.42, "Ag 4d": 0.093}}, "ground_state": {"method": "r²SCAN", "program": "our DFT code", "energy_above_hull_meV_per_atom": 71, "magnetic_order": "none"}, "notes_on_the_results": {"notes": ["Within 1.5 eV of the Fermi level the density of states, per eV and atom and averaged over about 0.1 eV, is highest (3.42) at the lower end of that range. Within 1.5 eV of the Fermi level it is lowest (0.27) at −0.65 eV."]}, "run_times": {"this_property": ["Our DFT code, r²SCAN single point with density of states (8 atoms, 9×9×9 k-mesh, 16×16×16 k-mesh for the density of states): 23 s on 16 vCPUs (AMD EPYC)."]}}